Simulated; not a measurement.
{"material": "amorphous Hf₄₄Y₃₁Al₂₅ oxide", "family": "amorphous high-κ oxides", "design": {"base": "Hf", "second": "Y", "second_percent": 31, "third": "Al", "third_percent": 25, "fourth": null, "fourth_percent": 0, "nitrogen": 0}, "nominal_atomic_percent": {"Al": 9.19, "Hf": 16.18, "O": 63.24, "Y": 11.4}, "method": "The learned potential PET-MAD-S 1.6 cooled 6 melts of about 99 atoms (starting temperature 4300 to 4500 K) at 95 to 300 K/ps, with its pressure corrected to DFT's, to 45% of their starting temperature, and then to 300 K in a few ps. r²SCAN+rVV10 then relaxed each glass's atoms and volume at 0 K. Springs kept the hot anions from pairing. So fast a quench leaves more disorder than a real glass has, and the composition may really crystallise or unmix. VASP then calculated the cells in r²SCAN+rVV10 at one k-point, without spin. A cell counts as relaxed if no force is over 0.15 eV/Å. A learned potential proposes how the ions follow a strain or a field, and directions in which it slides are pinned. That can leave one cell's modulus a fifth too high. The moduli are Voigt's averages, an upper bound. Neighbours are counted within 1.32 times the cation's usual distance to its three nearest anions, and their means are over the cations. The mean bond length averages each kind of bond's median. The formation energy is from the elements' crystals and molecules, whose runs had their own cutoff and k-meshes, with no correction. The electrons' responses are plain r²SCAN's. The spectrum is of independent electrons on a finer mesh, with the empty bands raised by HSE06's shift. Tauc's line is fitted where α is 30,000 to 200,000 per cm, and no gap is given where it ends well below the cells' lowest transitions. The index is at 633 nm, from ε∞ in a finite field, with that spectrum's dispersion.", "check_against_measurements": {"summary": "Against measurements on dense films and bulk glasses of oxides and oxynitrides, this method's mean error, and its root-mean-square error in a change, were: density 1% low and 5% (45 cases); Young's modulus 18% low and 21% (29 cases); index 1% high and 3% (34 cases); dielectric constant κ 3% low and 37% (76 cases); Tauc gap 13% low and 23% (31 cases, and 1 with no value). Over amorphous materials of all sorts, they were 1% high and 2% for 50 bond lengths, and 1% high and 13% for 53 coordination numbers. No formation energy or thermal conductivity was compared.", "properties": {"density": {"bar": "met", "least_change_taken_as_resolved": "12%"}, "Young's modulus": {"bar": "missed, with an error in a change of 21% (23% among films), against a bar of 11% and 64% for predicting no change", "least_change_taken_as_resolved": "26%"}, "refractive index": {"bar": "missed, with an error in a change of 4.1% among films, against a bar of 3.5% and 19% for predicting no change", "least_change_taken_as_resolved": "7%"}, "dielectric constant κ": {"bar": "missed, with an error in a change of 37% (45% among films), against a bar of 15% and 90% for predicting no change", "least_change_taken_as_resolved": "57%"}, "Tauc gap": {"bar": "missed, with an error in a change of 23%, against a bar of 9% and 39% for predicting no change", "least_change_taken_as_resolved": "26%"}, "mean bond length": {"bar": "missed, with an error in a change of 2.7% among films, against a bar of 2% and 22% for predicting no change", "least_change_taken_as_resolved": "4%"}, "mean coordination number": {"bar": "missed, with an error in a change of 13% (15% among films), against a bar of 10% and 69% for predicting no change", "least_change_taken_as_resolved": "17%"}}}, "density_g_per_cm3": {"mean": 6.8, "standard_error": 0.031, "cells": 6}, "youngs_modulus_gpa": {"mean": 134.541, "standard_error": 2.931, "cells": 6}, "refractive_index": {"mean": 1.966, "standard_error": 0.002, "cells": 4}, "static_dielectric_constant": {"mean": 16.762, "standard_error": 0.483, "cells": 4}, "tauc_gap_ev": {"mean": 5.634, "standard_error": 0.091, "cells": 4}, "mean_coordination": {"mean": 5.959, "standard_error": 0.032, "cells": 6}, "mean_bond_length_angstrom": {"mean": 2.117, "standard_error": 0.003, "cells": 6}, "formation_energy_ev_per_atom": {"mean": -3.657, "standard_error": 0.007, "cells": 6}, "reuss_lower_bound_on_youngs_modulus_gpa": 123.96, "neighbours": {"Al": {"O": {"number": 4.618, "median_distance_angstrom": 1.804}}, "Hf": {"O": {"number": 6.24, "median_distance_angstrom": 2.102}}, "O": {"Al": {"number": 0.677, "median_distance_angstrom": 1.804}, "Hf": {"number": 1.597, "median_distance_angstrom": 2.102}, "Y": {"number": 1.189, "median_distance_angstrom": 2.315}}, "Y": {"O": {"number": 6.657, "median_distance_angstrom": 2.315}}}, "spectrum": {"note": "Near and below the gap it includes the defect states that so fast a quench leaves.", "photon_energy_ev": [4.6, 5.1, 5.6, 6.1, 6.6, 7.1, 7.6, 8.1, 8.6], "epsilon_2": [0.0, 0.002, 0.026, 0.244, 0.866, 1.979, 3.269, 4.133, 4.69]}, "notes_on_the_results": {"remarks": ["1 of the 6 melts showed Bragg peaks at first, and ended amorphous only when cooled again, faster.", "HSE06's highest filled and lowest empty levels at Γ, which may be a defect's, lie 5.47, 5.62, 5.20, 5.52 eV apart in the cells. It puts the six levels on each side of the gap 1.11 eV further apart, on average, than r²SCAN does.", "Tauc's line is fitted to the cells' mean r²SCAN spectrum of independent electrons, raised by that much, where α is 30,000 to 200,000 cm⁻¹. α first reaches 10,000 cm⁻¹ at 5.85 eV and 100,000 cm⁻¹ at 6.55 eV.", "The cells' own indices are 1.964, 1.964, 1.972, 1.961, and those cells' mean density is 6.831 g/cm³."]}, "run_times": ["melt and quench on the learned potential PET-MAD-S 1.6 (with VASP's single points, to correct its pressure), 6 runs (98 to 103 atoms): 6,679 to 9,343 s each on 4 vCPUs (AMD EPYC).", "r²SCAN+rVV10 relaxation in VASP, 6 runs (98 to 103 atoms): 365 to 808 s each on 16 vCPUs (AMD EPYC, Intel Xeon).", "r²SCAN response to a field in VASP, 4 runs (98 atoms): 866 to 1,777 s each on 16 vCPUs (AMD EPYC, Intel Xeon).", "r²SCAN+rVV10 force constants in VASP, 4 runs (98 atoms): 633 to 809 s each on 16 vCPUs (AMD EPYC).", "r²SCAN+rVV10 elastic constants in VASP, 6 runs (98 to 103 atoms): 913 to 1,233 s each on 16 vCPUs (AMD EPYC, Intel Xeon).", "HSE06 levels in VASP, 4 runs (98 atoms): 189 to 219 s each on 16 vCPUs (AMD EPYC, Intel Xeon).", "r²SCAN optical spectrum in VASP, 4 runs (98 atoms): 614 to 859 s each on 16 vCPUs (AMD EPYC)."]}